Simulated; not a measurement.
{"formula": "Cs2Sb", "space_group": "Pnma", "property": "relaxed structure and ground state", "method": {"name": "r²SCAN-L", "program": "VASP 6.6.1", "in_general": "The crystal is relaxed with density functional theory in VASP, a plane-wave PAW code, using r²SCAN-L, a meta-GGA functional that takes the density's Laplacian in place of the orbitals' kinetic energy, with spin. DFT starts from a learned potential's guess (PET-MAD or PET-OMat) where that lies near the starting structure, and from the starting structure too where the guess goes far. A few collinear magnetic orders are tried wherever a moment survives, and the relaxation keeps the starting symmetry unless such an order lowers it. All this is at 0 K, for perfectly ordered crystals, without zero-point energy, spin–orbit coupling, a Hubbard U or long-range dispersion forces. VASP gives the energies, forces and stresses, and our own optimiser moves the atoms and the cell, with the stress corrected for the finite cutoff. With moments it converges badly in VASP at these settings. In our tests on 16 small magnets a tenth of its runs failed, and only four crystals had a result after four or more hours on 16 CPUs. Four elements that it doesn't take here converged in it to energies that seem too low by over 0.1 eV per atom, and a compound could do the same.", "caveats": ["In our tests this functional took one or more elements, which it isn't run on, to energies that seem too low by over 0.1 eV per atom. A compound could do the same."]}, "values": {"volume_Å3_per_atom": 49.47, "density_g_per_cm3": 4.34, "formation_energy_eV_per_atom": -0.554, "band_gap_eV": 0.42, "least_direct_gap_eV": 0.45, "magnetic_order": "none"}, "structure": {"cell": {"a": 16.451, "b": 6.44, "c": 11.207}, "sites": [["Cs", "4c", 0.0139, 0.25, 0.1604], ["Cs", "4c", 0.2111, 0.25, 0.898], ["Cs", "4c", 0.2594, 0.25, 0.2315], ["Cs", "4c", 0.4431, 0.25, 0.9086], ["Sb", "4c", 0.1656, 0.25, 0.5542], ["Sb", "4c", 0.3437, 0.25, 0.5835]], "relaxed_in": "r²SCAN-L", "starting_structure": "a measured one from the Crystallography Open Database", "before_relaxation": {"space_group": "Pnma", "cell": {"a": 15.985, "b": 6.319, "c": 10.995}, "sites": [["Cs", "4c", 0.0065, 0.25, 0.1743], ["Cs", "4c", 0.2044, 0.25, 0.9059], ["Cs", "4c", 0.2561, 0.25, 0.2398], ["Cs", "4c", 0.4393, 0.25, 0.9136], ["Sb", "4c", 0.1618, 0.25, 0.5629], ["Sb", "4c", 0.3436, 0.25, 0.5916]]}}, "measured": ["Measured at an unlisted temperature: a = 15.985 Å, b = 6.319 Å and c = 10.995 Å (Hirschle and Röhr, Zeitschrift für anorganische und allgemeine Chemie 626, 1992, 2000; COD 1526333). The relaxed volume is 6.9% larger. In the measured cell, the relaxed fractional coordinates put every atom within 0.20 Å of its measured place."], "notes_on_the_results": {"notes": ["Relaxed Cs₂Sb: space group Pnma, 24 atoms in the primitive cell, 49.47 Å³ per atom, 4.34 g/cm³", "Neighbours: Cs1 has 3 Sb (1 at 3.91 and 2 at 4.07 Å) and 10 Cs at 4.12 to 4.97 Å. Cs2 has 7 Cs (4 at 3.75 to 3.82, 1 at 4.38 and 2 at 4.95 Å) and 6 Sb at 3.93 to 4.19 Å. Cs3 has 6 Cs at 3.75 to 4.72 Å and 6 Sb at 3.93 to 4.18 Å. Cs4 has 4 Sb (1 at 3.68, 1 at 3.99 and 2 at 4.03 Å) and 9 Cs at 3.82 to 5.04 Å. Sb1 has 1 Sb at 2.95 Å and 9 Cs at 3.68 to 4.19 Å. Sb2 has 1 Sb at 2.95 Å and 10 Cs at 3.91 to 4.18 Å.", "DFT ends in this structure both from the starting structure and from a learned potential's guess.", "Formation energy: −0.554 eV per atom, from bcc Cs (space group Im-3m) and rhombohedral Sb (space group R-3m).", "Magnetism: no moments survive from a start with parallel spins.", "Band gap (r²SCAN-L): 0.42 eV, indirect, from a point near k = (0.34, 0.26, 0) to Γ. At their nearest, the two edges' k-points lie 0.29 Å⁻¹ apart. The least direct gap is 0.45 eV, at Γ. Here k is in the reciprocal axes of the conventional cell."]}, "run_times": {"this_calculation": ["VASP, r²SCAN-L single point, 2 runs (24 atoms, 6 k-points, spin-polarised, light settings): 41 to 57 min each on 16 vCPUs (AMD EPYC).", "The learned potential PET-OMat, finite-difference Hessian to precondition DFT's relaxation, 3 runs (24 atoms): 10 to 13 s each on 4 vCPUs (AMD EPYC), summing to 34 s.", "VASP, r²SCAN-L relaxation, 2 runs (24 atoms): 72 min (6 k-points, 4 steps) and 2.4 h (8 k-points, 7 steps) on 16 vCPUs.", "VASP, r²SCAN-L relaxation (24 atoms, 24 k-points, 3 steps): 83 min on 32 vCPUs (Intel Xeon).", "VASP, r²SCAN-L single point with band energies (24 atoms, 24 k-points, bands at 99 k-points): 2.7 h on 16 vCPUs (AMD EPYC).", "Together these used 171 vCPU-hours."]}}